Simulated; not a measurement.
{"formula": "GeNb2O6", "space_group": "Cc", "property": "electronic permittivity and Born charges", "method": {"name": "HSE06 perturbation theory, with the ions held, on the structure from r²SCAN", "program": "dft", "known_error": "In our tests of HSE06 on 19 crystals without moments, the electronic permittivity was typically 2% from the measured one, and at worst 35% too low."}, "notes": ["Those differ slightly, which adds to the error of any difference between the runs, and can by itself fail a check.", "The indices and the reflectance, at normal incidence, hold well below the gap and above the vibrations, and the polarisability is by Clausius and Mossotti's relation. A single permittivity is a mean over directions, and the single index and the reflectance follow from the mean electronic permittivity. The principal indices are listed lowest first, and the birefringence is their spread.", "Tensors have x along a and y in the plane of a and b, and a Born tensor is that of the atom at its site's listed position, with a row for each direction of the field. An element's sites are numbered in the structure's order.", "The structure's stability wasn't tested in HSE06.", "The remaining notes are on the crystal's structure and ground state.", "The gap in r²SCAN is typically 20 to 30% too narrow, by our tests."], "caution": "Some of these results are doubtful; see the notes after them.", "values": {"electronic_permittivity": 5.39, "refractive_index": 2.32, "principal_refractive_indices": [2.244, 2.305, 2.411], "birefringence": 0.167, "reflectance_below_the_gap": 0.158, "electronic_polarisability_Å3_per_formula_unit": 16.2, "electronic_permittivity_tensor": [[5.53, 0, 0.37], [0, 5.31, 0], [0.37, 0, 5.32]], "born_charges_e": [{"site": "Ge", "mean": 3.07, "tensor": [[3.64, 0.37, 0.09], [0.47, 2.61, 0.3], [0.19, 0.12, 2.95]]}, {"site": "Nb1", "mean": 7.2, "tensor": [[6.81, 0.31, 0.69], [-0.39, 7.72, 0.48], [0.6, -0.45, 7.06]]}, {"site": "Nb2", "mean": 7.18, "tensor": [[6.4, 0.2, 0.59], [0, 7.64, 0.06], [0.72, -0.41, 7.5]]}, {"site": "O1", "mean": -2.84, "tensor": [[-3.83, -1.26, -0.88], [-1.37, -2.0, 0.14], [-0.8, 0.91, -2.71]]}, {"site": "O2", "mean": -2.85, "tensor": [[-1.42, 0.15, 0.04], [0.42, -3.38, -2.25], [0.33, -2.37, -3.76]]}, {"site": "O3", "mean": -3.04, "tensor": [[-2.89, -1.42, -0.29], [-1.12, -3.54, -1.6], [-0.39, -1.45, -2.68]]}, {"site": "O4", "mean": -3.04, "tensor": [[-3.3, -1.5, -0.04], [-1.13, -3.15, -1.33], [-0.19, -1.1, -2.65]]}, {"site": "O5", "mean": -2.93, "tensor": [[-1.15, -0.01, 0.01], [0.1, -3.38, -2.33], [0.13, -2.67, -4.26]]}, {"site": "O6", "mean": -2.74, "tensor": [[-4.25, -2.25, -0.21], [-1.97, -2.54, 0.05], [-0.58, 0.09, -1.44]]}]}, "structure": {"cell": {"a": 16.862, "b": 4.876, "c": 5.574, "beta": 89.99}, "sites": [["Ge", "4a", 0, 0.1895, 0], ["Nb", "4a", 0.1627, 0.2457, 0.3805], ["Nb", "4a", 0.3255, 0.2567, 0.0232], ["O", "4a", 0.0599, 0.077, 0.2946], ["O", "4a", 0.1321, 0.4588, 0.6309], ["O", "4a", 0.2083, 0.0612, 0.0457], ["O", "4a", 0.2713, 0.4371, 0.3423], ["O", "4a", 0.3483, 0.0415, 0.7598], ["O", "4a", 0.4213, 0.4253, 0.0756]], "relaxed_in": "r²SCAN", "starting_structure": "a guess, made by putting other elements into another crystal's structure, and relaxing or resizing it with learned potentials"}, "ground_state": {"method": "r²SCAN", "program": "dft", "energy_above_hull_meV_per_atom": 17, "magnetic_order": "none"}, "notes_on_the_results": {"notes": ["The field's k-mesh was a little too coarse. So HSE06's response is corrected by two thirds of the change that r²SCAN shows from that mesh to a converged one, since HSE06's electronic permittivity changed by about that share in our tests. Uncorrected, the mean electronic permittivity is 5.33."]}, "run_times": {"this_property": ["HSE06 single point (18 atoms, 25 k-points): 28 s on 16 vCPUs (AMD EPYC).", "HSE06 DFPT permittivity and Born charges with their ground state (18 atoms, 25 k-points): 15 min on 16 vCPUs (AMD EPYC).", "r²SCAN DFPT permittivity and Born charges with their ground state (18 atoms, 25 k-points): 88 s on 16 vCPUs (AMD EPYC).", "r²SCAN DFPT permittivity and Born charges with their ground state (18 atoms, 72 k-points, further k-points of its own for the field's response): 26 s on 16 vCPUs (AMD EPYC).", "Together these used 4.7 vCPU-hours."]}}